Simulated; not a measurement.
{"formula": "FrLiAm2O4", "space_group": "Cmcm", "property": "plasma frequency and Fermi velocity", "method": {"name": "r²SCAN", "program": "The DFT code and BoltzTraP2 26.3.1", "known_error": "In our tests on 28 metals, its plasma frequencies missed the measured ones by 13% in the median and were mostly too high, most of all in the magnets Fe and FeSn, at 1.7 and 2.6 times the measured."}, "notes": ["BoltzTraP2 interpolated the bands from 949 irreducible k-points. The sums over the Fermi surface are at 300 K, without spin–orbit coupling. The plasma frequency is Drude's, unscreened. All electrons are taken to have one mean free path λ, which isn't calculated. Correlations that make electrons heavier are left out.", "In reality an actinide's 5f bands are much changed by spin–orbit coupling and by correlation, which are left out, so these figures are only a rough guide wherever those bands reach the Fermi level.", "These are the figures of the magnetic order that is given, and can change much with that order.", "The remaining notes are on the crystal's structure and ground state.", "Nearly all the compounds of Am and Fr from which the hull is built are copies of like elements' compounds, so a missing competing phase is likelier than usual.", "A partly filled 5f shell has several states in r²SCAN, and a calculation can end in one that is up to 0.1 eV per atom above the lowest, with another gap and another ranking of the magnetic orders. In our tests, r²SCAN's volumes for metals with moments on americium ran from 4 to 15% too large. In our tests against measurement, r²SCAN bound trivalent americium too weakly, by about 0.8 eV for each Am atom, and tetravalent by 0.4. So it can make americium divalent where it really isn't.", "The ground state's moments on americium are the spins alone, without the orbital moments that spin–orbit coupling brings. In trivalent americium, the usual kind, the orbital moment cancels the spin, so americium may really have no moment.", "DFT can miss strong correlation in the 5f bands of americium, so the real states at the Fermi level may be quite different.", "Without a U, r²SCAN can turn an insulating oxide or halide with moments into a metal.", "r²SCAN can give a metal moments that are too large, or that the real one lacks, and can choose the wrong order."], "caution": "Some of these results are doubtful; see the notes after them.", "structure": {"cell": {"a": 3.639, "b": 12.317, "c": 11.917}, "sites": [["Fr", "4c", 0, 0.1002, 0.25], ["Li", "4c", 0, 0.8209, 0.25], ["Am", "8f", 0, 0.3682, 0.0551], ["O", "4a", 0, 0, 0], ["O", "4c", 0, 0.3856, 0.25], ["O", "8f", 0, 0.2387, 0.5955]], "relaxed_in": "r²SCAN", "starting_structure": "a guess, made by putting other elements into another crystal's structure, with its cell estimated from like compounds, by learned potentials and a fit to DFT's volumes"}, "values": {"plasma_frequency_eV": 0.29, "rms_fermi_velocity_1e5_m_per_s": 0.67, "resistivity_times_mean_free_path_1e-16_ohm_m2": 445, "lowest_plasma_frequency_eV": 0.23, "highest_plasma_frequency_eV": 0.35, "resistivity_times_mean_free_path_along_best_axis_1e-16_ohm_m2": 378, "resistivity_times_mean_free_path_along_worst_axis_1e-16_ohm_m2": 603, "spin_polarisation_of_current_percent": 100}, "ground_state": {"method": "r²SCAN", "program": "dft", "energy_above_hull_meV_per_atom": 0, "magnetic_order": "ferromagnetic"}, "notes_on_the_results": {"notes": ["The plasma frequency is 0.35 eV along b, 0.29 along a and 0.23 along c, with a root mean square of 0.29.", "The resistivity times λ is 378 × 10⁻¹⁶ Ω m² along b, 411 along a and 603 along c, with a harmonic mean of 445.", "The mean plasma frequency is 0.29 eV for the majority spin and 0.00 eV for the minority spin, which add in squares. In these sums the two spins have 0.12 and 0.00 states per eV and atom. With one relaxation time, the current's spin polarisation is 100%, in favour of the majority spin.", "In this method it has few carriers, whose number rests on a slight overlap of the bands, so these figures are only rough."]}, "run_times": {"this_property": ["r²SCAN single point with band energies, 9 runs (16 atoms, 324 k-points, spin-polarised): from 43 s (bands at 147 k-points) to 5.0 min (bands at 404 k-points) on 16 vCPUs, summing to 21 min.", "BoltzTraP2, band interpolation and Boltzmann transport, 4 runs (16 atoms, 11 bands): from 3 s (68 irreducible k-points) to 7 s (949 irreducible k-points) on 4 vCPUs (Intel Xeon), summing to 20 s.", "Together these used 5.7 vCPU-hours."]}}